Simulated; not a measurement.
{"formula": "BaZrS3", "space_group": "Pnma", "property": "spin–orbit splittings at the band edges", "method": {"name": "r²SCAN with spin–orbit coupling", "program": "dft", "known_error": "In our tests on 11 semiconductors with no atom heavier than tellurium, r²SCAN's split-off energies were typically 5% under the measured ones (in Carrier and Wei, arXiv:cond-mat/0403409), while its gaps are usually too narrow, and its spin splittings have had only one test against measurement (Sakano et al., arXiv:1205.3005)."}, "notes": ["The bands, and so the gap, were made self-consistent with spin–orbit coupling, with no atom moved.", "The crystal has an inversion, which with time reversal keeps every level twofold, so no band's spins are split.", "The remaining notes are on the crystal's structure and ground state.", "The gap in r²SCAN+rVV10 is typically 20 to 30% too narrow, by our tests."], "caution": "Some of these results are doubtful; see the notes after them.", "values": {"r²SCAN_gap_without_the_coupling_eV": 1.34, "r²SCAN_gap_with_the_coupling_eV": 1.3, "valence_top_at": "Γ", "conduction_bottom_at": "Γ", "valence_spin_splitting_meV": 0, "valence_spin_splitting_coefficient_α_eV_Å": 0, "conduction_spin_splitting_meV": 0, "conduction_spin_splitting_coefficient_α_eV_Å": 0}, "measured": ["The measured band gap is 1.92 eV, at room temperature, by photoluminescence, on a single crystal, taken here to be of the form with space group Pnma (Nielsen et al., arXiv:2503.16180, 2025).", "A measured gap includes the effects of vibrations and of spin–orbit coupling, which usually narrow it, and an optical one is lower again by the exciton's binding. Where the gap is indirect, a value that isn't said to be direct or indirect may be the lowest direct gap.", "Measured: band gap 1.73 eV (perovskite, direct, UV-Vis and photoluminescence)."], "structure": {"cell": {"a": 7.098, "b": 9.993, "c": 7.012}, "sites": [["Ba", "4c", 0.0464, 0.25, 0.4902], ["Zr", "4a", 0, 0, 0], ["S", "4c", 0.4951, 0.25, 0.5629], ["S", "8d", 0.2108, 0.5328, 0.7108]], "relaxed_in": "r²SCAN+rVV10", "starting_structure": "a calculated one from the Materials Project"}, "ground_state": {"method": "r²SCAN+rVV10", "program": "dft", "energy_above_hull_meV_per_atom": 0, "magnetic_order": "none"}, "notes_on_the_results": {"notes": ["Without the coupling, the valence edge at Γ has three levels within 60 meV. With it, the second pair of levels there lies 34 meV lower than the first, and the third 154 meV lower. The closest fit to one threefold level has a split-off energy of 130 meV. That doesn't count as a value, since without the coupling another level lies only 57 meV beyond them, and may be among those pairs.", "Without the coupling, the conduction edge isn't a threefold level that lies clear of the other bands, so it gets no split-off energy."]}, "run_times": {"this_property": ["r²SCAN single point, 2 runs (20 atoms): 12 s (90 k-points) and 28 s (24 k-points) on 4 vCPUs.", "r²SCAN single point with band energies, 2 runs (20 atoms, 24 k-points): 15 s (bands at 10 k-points) and 36 s (bands at 57 k-points) on 4 vCPUs (Intel Xeon 6975P-C).", "r²SCAN single point with band energies (20 atoms, 24 k-points, bands at 26 k-points): 7 s on 16 vCPUs (AMD EPYC).", "r²SCAN+SOC single point with band energies (20 atoms, 24 k-points, with a search for the band edges): 8.0 min on 16 vCPUs (AMD EPYC).", "Together these used 2.3 vCPU-hours."]}}